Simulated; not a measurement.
{"formula": "CrAl", "space_group": "Fd-3m", "property": "magnetic ground state among collinear orders", "method": {"name": "r²SCAN", "program": "dft", "known_error": "On insulators without a U in our tests, it told rightly whether a magnet has a net moment or is an antiferromagnet in 124 of 135, missed measured ordered moments by 0.4 μB on average, and gave an order to 9 of 22 that really have none. Its competing phases and elements may have used any of our builds. Put on one zero, their energies agreed within 0.13 meV per atom in nine of ten, but about one magnetic run in fifty ended in another state."}, "notes": ["The moments are spins alone, and a site's is that within a sphere whose radius is about 0.4 of its atom's shortest bond.", "r²SCAN puts the magnetic metals Cr, Fe and Co too low in energy beside many of their compounds, so one that has been made can seem unstable, most of all where that element is among its competing phases.", "In an intermetallic compound, boride, carbide or silicide of a transition metal, the gap in r²SCAN can be too wide as well as too narrow."], "caution": "Some of these results are doubtful; see the notes after them.", "values": {"magnetic_order": "antiferromagnetic", "kind_of_order_is_decided_in_this_method": true, "net_moment_μB_per_formula_unit": 0.0, "site_moments_μB": {"Cr": [2.71, -2.71], "Al": [0.06, -0.06]}, "list_of_orders": [{"order": "the ground state's order (spins opposed in all of the Cr–Cr pairs at 2.61 Å)", "energy_meV_per_magnetic_atom": -984}, {"order": "spins opposed in 3/4 of the Cr–Cr pairs at 2.61 Å (1.9 μB on Cr)", "energy_meV_per_magnetic_atom": -578}, {"order": "spins opposed in half of the Cr–Cr pairs at 2.61 Å (0.7 μB on Cr)", "energy_meV_per_magnetic_atom": -483}, {"order": "spins opposed in 1/4 of the Cr–Cr pairs at 2.61 Å", "energy_meV_per_magnetic_atom": -268}, {"order": "parallel spins", "energy_meV_per_magnetic_atom": 0}]}, "structure": {"origin_choice": 2, "cell": {"a": 6.039}, "sites": [["Cr", "8a", 0.125, 0.125, 0.125], ["Al", "8b", 0.375, 0.375, 0.375]], "relaxed_in": "r²SCAN", "starting_structure": "a calculated one from the Alexandria database"}, "ground_state": {"method": "r²SCAN", "program": "dft", "energy_above_hull_meV_per_atom": 65}, "notes_on_the_results": {"notes": ["By their coarse meshes of k-points, the list's energies can be several meV off.", "The crystal lies 65 meV per atom above another structure of this formula, one built by analogy with a form of MnAl, in space group Pm-3m.", "Spins are opposed in all of the Cr–Cr pairs at 2.61 Å. The spins form alternating (100) layers, 1.5 Å apart.", "This is the lowest state found from 18 collinear starts. The list's distances and energies, per Cr, are from rougher runs with fewer k-points, on one structure close to the final one. With the two compared states relaxed and with the full k-points, this state lies 378 meV per Cr below the state without moments. In the list, the states at −578, −483, −268 and 0 are metals."]}}